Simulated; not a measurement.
{"formula": "Ba2Au6InGe", "space_group": "C2/m", "property": "relaxed structure and formation energy", "method": {"name": "r²SCAN", "program": "dft", "known_error": "On alloys and other crystals with few anions or none in our tests, it missed measured formation enthalpies by 0.05 eV per atom and volumes by 1.5% on average. Its competing phases and elements may have used any of our builds. Put on one zero, their energies agreed within 0.13 meV per atom in nine of ten, but about one magnetic run in fifty ended in another state."}, "notes": ["A learned potential took the relaxation's first steps, and DFT finished it. No distortion of lower symmetry was looked for, except any that an order of spins or orbitals brings, so the crystal may be unstable against one.", "The values with spin–orbit coupling rest on a further run, with no atom moved. All the others leave it out.", "The hull is built from a list of measured and predicted phases of these elements, in the same method. Most of those were relaxed by a learned potential and then loosely by DFT, which in a few left the potential's cell as it was.", "In our tests the cohesive energies of 22 transition metals missed by 0.4 eV per atom on average, and a compound carries its elements' errors in proportion.", "The states at the Fermi level are averaged over about 0.1 eV.", "A label such as Au1 counts that element's sites, in the structure's order.", "The formation energy is relative to bcc Ba, fcc Au, tetragonal In and diamond Ge.", "Our list of phases has no other structure of this formula, so none was compared."], "structure": {"cell": {"a": 12.708, "b": 6.111, "c": 8.68, "beta": 129.83}, "sites": [["Ba", "4i", 0.2501, 0, 0.7986], ["Au", "4i", 0.2509, 0, 0.38], ["Au", "8j", 0.0215, 0.2549, 0.278], ["In", "2a", 0, 0, 0], ["Ge", "2d", 0, 0.5, 0.5]], "relaxed_in": "r²SCAN", "before_relaxation": {"source": "a calculated one from the Alexandria database", "space_group": "C2/m", "cell": {"a": 12.906, "b": 6.16, "c": 8.841, "beta": 130.3}, "sites": [["Ba", "4i", 0.2515, 0, 0.7966], ["Au", "4i", 0.2511, 0, 0.3821], ["Au", "8j", 0.0178, 0.2535, 0.2753], ["In", "2a", 0, 0, 0], ["Ge", "2d", 0, 0.5, 0.5]]}}, "values": {"formation_energy_eV_per_atom": -0.515, "energy_above_hull_meV_per_atom": 87, "cohesive_energy_eV_per_atom": 3.6, "band_gap_eV": 0.0, "states_at_fermi_level_per_eV_per_atom": 0.35, "unenhanced_sommerfeld_coefficient_mJ_per_K2_per_mol_of_atoms": 0.82, "density_g_per_cm3": 10.55, "volume_Å3_per_atom": 25.88, "magnetic_order": "none", "formation_energy_with_spin_orbit_eV_per_atom": -0.509, "band_gap_with_spin_orbit_eV": 0.0, "states_at_fermi_level_with_spin_orbit_per_eV_per_atom": 0.35, "dimensions_of_bonding": 3, "is_polar": false, "nearest_neighbours_Å": {"Au–Ge": 2.59, "Au–In": 2.74, "Ba–Au": 3.42}, "neighbours": {"Ba": "11 Au at 3.42 to 3.80 Å", "Au1": "1 Ge at 2.62 Å, 1 In at 2.75 Å, 4 Au at 2.90 Å and 3 Ba (2 at 3.42 and 1 at 3.64 Å)", "Au2": "1 Ge at 2.59 Å, 1 In at 2.74 Å, 4 Au (2 at 2.90, 1 at 3.00 and 1 at 3.11 Å) and 4 Ba at 3.44 to 3.80 Å", "In": "6 Au (4 at 2.74 and 2 at 2.75 Å)", "Ge": "6 Au (4 at 2.59 and 2 at 2.62 Å)"}, "shortest_distances_of_other_pairs_Å": {"Ba–In": 3.92, "Ba–Ge": 3.95}, "lowest_mixture_of_other_formulas": [{"formula": "BaAu3Ge", "space_group": "P4/nmm", "share_of_atoms": 0.5, "formation_energy_eV_per_atom": -0.582, "structure_is_by_analogy": true}, {"formula": "BaAu5In2", "space_group": "Pnma", "share_of_atoms": 0.229, "formation_energy_eV_per_atom": -0.493, "structure_is_by_analogy": true}, {"formula": "BaAu2", "space_group": "P6/mmm", "share_of_atoms": 0.171, "formation_energy_eV_per_atom": -0.816, "structure_is_from": "the Materials Project"}, {"formula": "BaAu3In3", "space_group": "Pmmn", "share_of_atoms": 0.1, "formation_energy_eV_per_atom": -0.584, "structure_is_by_analogy": true}], "energy_above_that_mixture_meV_per_atom": 87}, "notes_on_the_results": {"notes": ["No lower state came from starting with parallel spins."]}, "run_times": {"relaxation_and_ground_state": ["The learned potential PET-MAD, first guess at the structure, which DFT may not use (10 atoms): 9 s on 4 vCPUs (AMD EPYC).", "r²SCAN single point, 2 runs (10 atoms): 17 s (144 k-points, light settings) and 28 s (45 k-points, spin-polarised) on 4 vCPUs (Intel Xeon).", "r²SCAN single point, 3 runs (10 atoms): from 6 s (144 k-points, spin-polarised, light settings) to 8 s (360 k-points) on 16 vCPUs (AMD EPYC), summing to 21 s.", "r²SCAN relaxation, 2 runs (10 atoms): 20 s (144 k-points, 7 steps) and 36 s (360 k-points, 6 steps) on 16 vCPUs (Intel Xeon).", "r²SCAN single point with band energies (10 atoms, 180 k-points, bands at 258 k-points): 24 s on 16 vCPUs (AMD EPYC).", "r²SCAN single point with density of states (10 atoms, 75 k-points, 600-point k-mesh for the density of states): 26 s on 16 vCPUs (Intel Xeon).", "r²SCAN+SOC single point with density of states (10 atoms, 75 k-points, 600-point k-mesh for the density of states): 73 s on 16 vCPUs (Intel Xeon).", "Together these used 57 vCPU-minutes."]}}